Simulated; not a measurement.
{"property": "binding of a point defect to a dislocation", "host": "BN", "host_structure": "zinc-blende", "dislocation": "perfect screw dislocation", "burgers_vector": "1/2⟨110⟩, 2.55 Å long", "line": "⟨110⟩", "form": "another bonding, which relaxed from the start 'shuffle set, in the middle of a six-membered ring' (rings as seen along the line)", "defect": "In in place of B", "series": ["Substitutes for B, and its vacancy, at the perfect screw dislocation (glide set) in c-BN, by defect", "In in place of B at the dislocations of c-BN, by dislocation"], "definition": "The defect's energy in the perfect crystal less that at its best place found at the core, each over the same cell without it, so that a positive value means attraction. The defect is defined by the atoms added and removed, and may take any shape. The main value has the Fermi level at the middle of each method's own gap, and on each side the charge that HSE06 makes stable there, among those found. The cores' own bands keep their filling.", "cell": "A periodic cell of 576 atoms, 10.2 Å long along the line, has two straight dislocations of opposite sign. Each lies 13 Å from the nearest other, and the cell was strained to cancel its mean stress, except along the line. They were begun undissociated, and the cell is too small for widely split partials. One dislocation takes the defect.", "method": "Plane-wave PAW DFT in our DFT code, at 0 K, with no vibrations or spin–orbit coupling. Every run has a cutoff of 330 eV (the middle of its fade, and below the program's default for many elements) and Gaussian smearing of 0.01 eV. r²SCAN relaxed the structures, at its own lattice. The values in HSE06 and a dielectric-dependent r²SCAN hybrid (22.4% exact exchange, which is 1/ε∞ in r²SCAN) are single points on those. Each supercell's energy follows our DFT code's search for lower electronic states, magnetic ones included. The reference is a perfect supercell of 576 atoms with the same length along the line. Forces are under 0.02 eV/Å, at the k-point (¼, ¼, ¼). Charged cells have Kumagai and Oba's correction, with r²SCAN's static permittivity (a mean of 6.9), and the two cells are aligned by the potential at the atoms farthest from the cores. A charge counts only where our own test finds its carriers bound to the defect, and not spread through the cell or along a core. A carrier that only a hybrid's own relaxation would trap is missed.", "search": "At the core the learned potential PET-MAD made 53 relaxations, from unlike sites and from random leaps. At each charge of the main search another learned potential relaxed 29 starts. DFT relaxed 5 structures: the lowest of those and some sites picked for their strain or bonding. The perfect crystal was searched likewise, with 1 in DFT.", "known_errors": "This kind of calculation missed its small check against measurements. In Si, r²SCAN binds neutral O 44% and neutral B 90% more strongly than measured, and neutral Au 53% more weakly, though measurements average over sites. A weaker check of sites, mostly against images of nitride alloys, passed with 9 of 10: in eight cases in GaN, AlN and diamond (four from one experiment) r²SCAN puts the solute on the observed side of the core, as its size alone would, and in GaN it picks the dislocation that gathers more Al, but not the one that gathers more Mg. Binding energies in other hosts, and the charge levels, are unchecked. In 15 repeats, a cell with 1.8 times the atoms changed r²SCAN's binding by 0.025 eV (3%) on average, and by up to 0.08 eV (20%) for a charged dopant in GaAs. In 5, a longer line changed it by 0.016 eV (1%) on average. In 29 random cases, two searches from different seeds, one twice as wide and neither with exchanges of atoms, gave main values within 0.05 eV in 25. For a vacancy and an interstitial in SiC they differed by 0.6 and 0.7 eV (19 and 66%). In 6 cases the energy at some charge differed by over 0.1 eV, so the other charges and the levels are less sure. On 67 bindings in 14 semiconductors, r²SCAN in VASP differed by 0.024 eV (2%) on average, and at most by 0.18 eV (43%), for Cu in InP. That leaves out five in which VASP ended in another spin state, and those in which it gave no value. In 58 tests of r²SCAN, PBEsol and RPBE on small cells, these settings gave forces within 0.5% of those at 600 eV with the default cores.", "charge": {"at_the_core": 0, "in_the_perfect_crystal": 0}, "binding_energy_eV": {"r²SCAN": 2.01, "HSE06": 1.97, "dielectric-dependent r²SCAN hybrid": 2.02}, "agreement": "All find attraction. They span 0.05 eV, or 3% of their mean size.", "charge_levels": {"about": "Transitions between the charges that count, in eV above the perfect crystal's valence edge, so with no shallow, hydrogen-like ones. HSE06 has only the charges that r²SCAN makes stable, or nearly so, in or near its gap, at the core or in the crystal. The core's are given only within the window in which the clean core stays neutral, as judged by the clean array's bands and by opening or forming a bond to trap two carriers, with like trials of one.", "r²SCAN": {"crystal's_gap": 5.0, "in_the_perfect_crystal": "none found", "window": [1.66, 3.68], "at_the_core": "none found", "binding_eV_with_the_Fermi_level_at_the_window's_ends": [2.01, 2.01]}, "HSE06": {"crystal's_gap": 5.79, "in_the_perfect_crystal": "none found", "window": [1.71, 4.51], "at_the_core": "none found", "binding_eV_with_the_Fermi_level_at_the_window's_ends": [1.97, 1.97]}}, "by_place": {"about": "r²SCAN's binding at each unlike place that it relaxed, with the charge 0 there and in the perfect crystal.", "columns": ["x from the core's middle (Å)", "y", "the clean site's volume (% over the crystal's)", "nearest atoms", "binding (eV)"], "rows": [[1.0, 2.2, 4.6, "4 N at 1.94–1.98 Å", 2.01], [1.8, 0.3, 1.1, "4 N at 1.90–1.97 Å", 1.55], [-2.6, 0.3, -1.1, "4 N + 1 B at 1.92–2.39 Å", 1.07], [6.4, -6.0, 0.3, "4 N at 1.91–1.92 Å", 0.17, "between the dislocations"], [-0.5, 0.3, 11.2, "3 N + 1 B at 1.81–2.23 Å", -0.28]]}, "structures_in_r²SCAN": {"about": "Of the main states. Atoms are given in Å from the guest, with z along the line, and at the core y normal to {111}. The crystal's nearest neighbours are 1.56 Å apart. A Löwdin charge depends on its basis, and suits only a comparison of the two places.", "clean_core": {"period_ang": 2.55, "in_5.11_ang_of_line": {"rings_of_3_4_5_or_7_atoms": {}, "atoms_without_their_four_usual_neighbours": {"B bonded to 3 N": 2, "N bonded to 3 B": 2}}, "shortest_and_longest_bonds_ang": {"B–N": [1.35, 1.72]}, "least_and_greatest_bond_angle_deg": [99, 122]}, "at_the_core": {"ang_from_the_core's_middle": 2.5, "clean_site's_Voronoi_volume_percent_over_the_crystal's": 4.6, "clean_site's_neighbours": {"N": 4}, "electron's_potential_energy_at_the_clean_site_over_the_far_atoms'_eV": -0.28, "nearest_atoms": "4 N at 1.94–1.98 Å", "ang_off_its_site": 0.31, "host_atoms_that_moved_over_0.3_bonds": 0, "Lowdin_charge_e": 1.23, "moment_added_to_the_cell_muB": 0.0, "atoms": ["In 0.00 0.00 0.00", "N 0.93 -0.55 1.61", "N 1.06 -0.61 -1.50", "N 0.02 1.94 0.37", "N -1.79 -0.45 0.72", "B -2.36 0.15 -0.55", "B 0.17 0.04 -2.45", "N -1.46 -0.41 -1.95", "B 0.91 -2.08 1.13", "B -0.74 2.29 -0.83", "B -1.65 -1.91 0.91", "B 2.31 0.06 1.39", "B 1.53 2.24 0.24", "B 2.40 0.03 -1.30", "N -0.48 -2.61 0.83", "N 0.07 1.62 -2.25"]}, "in_the_perfect_crystal": {"nearest_atoms": "4 N at 1.91 Å", "ang_off_its_site": 0.01, "host_atoms_that_moved_over_0.3_bonds": 0, "Lowdin_charge_e": 1.21, "moment_added_to_the_cell_muB": 0.0, "relaxation_volume_from_the_cell's_pressure_ang3": 15.8, "atoms": ["In 0.00 0.00 0.00", "N -1.80 -0.65 0.00", "N 0.01 1.91 0.00", "N 0.92 -0.65 -1.55", "N 0.92 -0.65 1.55", "B 0.04 -0.03 -2.63", "B 0.04 -0.03 2.63", "B -2.30 -0.03 -1.29", "B -2.30 -0.03 1.29", "B -0.74 2.17 -1.29", "B -0.74 2.17 1.29", "B 1.50 2.17 0.00", "B -1.55 -2.14 0.00", "B 2.28 -0.03 1.34", "B 2.28 -0.03 -1.34", "B 0.79 -2.14 -1.34", "B 0.79 -2.14 1.34"]}}, "run_times": ["r²SCAN relaxation of the host alone in the dipole's cell, with a search for lower electronic states, in our DFT code (576 atoms): 15 s on one H100.", "a search of a defect's sites and shapes, with the learned potential PET-MAD, 2 runs (576 atoms): 501 to 765 s each on 16 vCPUs (AMD EPYC 9755).", "r²SCAN relaxation of the defect in the dipole's cell, with a search for lower electronic states, in our DFT code, 5 runs (576 atoms): 16 to 18 s each on one H100.", "relaxations with a learned potential, and not DFT, 6 runs (576 atoms): 8 to 18 s each on one shared H100.", "HSE06 single point of the defect in the dipole's cell, with a search for lower electronic states, in our DFT code (576 atoms): 23 s on one H100.", "HSE06 single point of the host alone in the dipole's cell, with a search for lower electronic states, in our DFT code (576 atoms): 22 s on one H100.", "r²SCAN relaxation of carriers that the clean core traps, in the dipole's cell, with a search for lower electronic states, in our DFT code, 8 runs (576 atoms): 23 to 86 s each on one H100.", "r²SCAN relaxation of the host after the guest has left, in the dipole's cell, with a search for lower electronic states, in our DFT code (576 atoms): 23 s on one H100.", "HSE06 single point of carriers that the clean core traps, in the dipole's cell, with a search for lower electronic states, in our DFT code (576 atoms): 24 s on one H100.", "dielectric-dependent r²SCAN hybrid single point of the defect in the dipole's cell, with a search for lower electronic states, in our DFT code (576 atoms): 34 s on one H100.", "dielectric-dependent r²SCAN hybrid single point of the host alone in the dipole's cell, with a search for lower electronic states, in our DFT code (576 atoms): 36 s on one H100.", "r²SCAN relaxation of the host alone in the perfect supercell, with a search for lower electronic states, in our DFT code (576 atoms): 13 s on one H100.", "r²SCAN relaxation of the defect in the perfect supercell, with a search for lower electronic states, in our DFT code (576 atoms): 15 s on one H100.", "HSE06 single point of the defect in the perfect supercell, with a search for lower electronic states, in our DFT code (576 atoms): 25 s on one H100.", "HSE06 single point of the host alone in the perfect supercell, with a search for lower electronic states, in our DFT code (576 atoms): 31 s on one H100.", "dielectric-dependent r²SCAN hybrid single point of the defect in the perfect supercell, with a search for lower electronic states, in our DFT code (576 atoms): 36 s on one H100.", "dielectric-dependent r²SCAN hybrid single point of the host alone in the perfect supercell, with a search for lower electronic states, in our DFT code (576 atoms): 41 s on one H100."]}